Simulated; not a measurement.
{"material": "Si₀.₀₉₃₇₅Ge₀.₉₀₆₂₅/Al₀.₆₂₅Ga₀.₃₇₅As on Ge(110)", "family": "junctions between semiconductors of different families", "design": {"substrate": "Ge", "face": "110", "first": "Si0.09375Ge0.90625", "second": "Al0.625Ga0.375As"}, "junction": "Si₀.₀₉₃₇₅Ge₀.₉₀₆₂₅/Al₀.₆₂₅Ga₀.₃₇₅As on Ge(110)", "substrate": "Ge", "face": "110", "method": "VASP. Each layer is strained to the substrate's lattice and relaxed in r²SCAN+rVV10. Its band edges are HSE06's, plus the shift that spin–orbit coupling gives the valence edge in r²SCAN. A superlattice of the two, relaxed in r²SCAN, lines them up. An alloy's conduction edge is the centre of its lowest unfolded valley. Its valence edge comes from the centre of its cell's three top levels, split again by the standard three-band formula, with its parents' calculated splitting under this strain and the cell's own strength of spin–orbit coupling.", "check_against_measurements": {"summary": "Against 14 measured junctions between families, the barrier for holes missed by 0.38 eV on average and by up to 0.75. Ten have germanium or its tin alloy as one side, six of them from one laboratory, and all ten steps came out too large in size. Only two join a III–V to a II–VI, and both came out about 0.2 eV too small. The other two, with silicon and copper chloride, came out 0.6 eV too small, and silicon-rich layers were left out of these rules after that was seen. Ten were measured on (001), where the offset depends on the interface's make-up, and all were calculated on (110). Barriers for electrons missed by 0.34 on average, their changes were no better than predicting none, and the gaps weren't scored.", "properties": {"barrier for holes": {"bar": "missed, with values 0.38 eV off on average against a bar of 0.34, though its error in a change is 0.17 where predicting no change has 0.49", "least_change_taken_as_resolved": "0.65 eV"}}, "failed": {"barrier for electrons": "an error in a change of 0.34 eV, against a bar of 0.17 and 0.33 for predicting no change"}}, "limits": "The atoms are at rest and the interfaces abrupt. Each layer is taken as coherent and uniform, whether or not it could be grown so. This method's gaps are mostly too small, by up to about 0.3 eV in cubic III–V compounds, 0.5 in cubic II–VI ones and 0.9 in ZnO, so it can close a narrow gap that is really open. Real interfaces between families mix and dope each other, which is left out. Against the centre of the top levels in cells of 256 atoms, in r²SCAN without spin–orbit coupling, an alloy's valence edge was mostly within 0.04 eV, but up to 0.12 too low in alloys of very unlike anions, whose highest, partly localised level lay up to 0.18 above it. The small cell also mixes the valleys, so the conduction edge can lie 0.3 eV above the cell's lowest level, and is then uncertain by about 0.1.", "definition": "A barrier is the step in energy that a carrier meets in passing from the first layer into the second, as the mean of the superlattice's two interfaces. For electrons it is the second layer's conduction edge less the first's, and for holes the first layer's valence edge less the second's.", "barriers_eV": {"HSE06": {"electrons": 0.25, "holes": 0.973}, "HSE06 with spin–orbit coupling": {"electrons": 0.25, "holes": 0.951}}, "alignment_as_calculated": "of type I, with both carriers in the first layer, though its smaller barrier is near enough to zero for the method's error to change the type", "first_layer": {"material": "Si0.09375Ge0.90625", "cell": "one special quasirandom structure of 32 atoms", "unstrained_a_by_Vegards_law_A": 5.63, "mean_strain_in_plane_percent": 0.36, "strain_along_growth_axis_percent": -0.21, "mean_tensile_stress_in_plane_GPa": 0.7, "mean_bond_lengths_A": {"Ge–Ge": 2.449, "Si–Ge": 2.413, "Si–Si": 2.373}, "band_gap_eV": {"HSE06": 0.825, "HSE06 with spin–orbit coupling": 0.749}, "HSE06_valleys_above_conduction_edge_eV": {"L": [0.02, 0.0, 0.06, 0.07], "Δ": [0.18, 0.18, 0.19], "Γ": [0.26], "X": [0.32, 0.34, 0.31]}, "splitting_of_top_two_valence_bands_from_its_parents_under_this_strain_eV": 0.029, "small_cells_own_highest_level_above_the_valence_edge_eV": 0.006, "structure_before_relaxing": {"cell_A": [[7.99, 0.0, 0.0], [0.0, 11.3, 0.0], [0.0, 0.0, 7.945]], "symbols": ["Si", "Si", "Ge", "Ge", "Ge", "Ge", "Si", "Ge", "Ge", "Ge", "Ge", "Ge", "Ge", "Ge", "Ge", "Ge", "Ge", "Ge", "Ge", "Ge", "Ge", "Ge", "Ge", "Ge", "Ge", "Ge", "Ge", "Ge", "Ge", "Ge", "Ge", "Ge"], "positions_A": [[0.0, 0.0, 0.993], [0.0, 1.412, 2.979], [1.998, 2.825, 2.979], [1.998, 4.238, 0.993], [0.0, 0.0, 4.966], [0.0, 1.412, 6.952], [1.998, 2.825, 6.952], [1.998, 4.238, 4.966], [0.0, 5.65, 0.993], [0.0, 7.062, 2.979], [1.998, 8.475, 2.979], [1.998, 9.888, 0.993], [0.0, 5.65, 4.966], [0.0, 7.062, 6.952], [1.998, 8.475, 6.952], [1.998, 9.888, 4.966], [3.995, 0.0, 0.993], [3.995, 1.412, 2.979], [5.993, 2.825, 2.979], [5.993, 4.238, 0.993], [3.995, 0.0, 4.966], [3.995, 1.412, 6.952], [5.993, 2.825, 6.952], [5.993, 4.238, 4.966], [3.995, 5.65, 0.993], [3.995, 7.062, 2.979], [5.993, 8.475, 2.979], [5.993, 9.888, 0.993], [3.995, 5.65, 4.966], [3.995, 7.062, 6.952], [5.993, 8.475, 6.952], [5.993, 9.888, 4.966]]}, "structure_after_relaxing": {"cell_A": [[7.99, 0.0, 0.0], [0.0, 11.3, 0.0], [0.0, 0.0, 7.946]], "symbols": ["Si", "Si", "Ge", "Ge", "Ge", "Ge", "Si", "Ge", "Ge", "Ge", "Ge", "Ge", "Ge", "Ge", "Ge", "Ge", "Ge", "Ge", "Ge", "Ge", "Ge", "Ge", "Ge", "Ge", "Ge", "Ge", "Ge", "Ge", "Ge", "Ge", "Ge", "Ge"], "positions_A": [[0.004, 0.025, 1.015], [0.001, 1.393, 2.954], [1.967, 2.795, 2.975], [1.994, 4.211, 0.97], [0.004, 0.026, 4.944], [0.027, 1.415, 6.98], [1.993, 2.818, 6.956], [1.989, 4.205, 4.988], [0.005, 5.642, 0.989], [0.005, 7.058, 2.98], [1.993, 8.479, 2.976], [1.966, 9.918, 0.998], [0.005, 5.641, 4.97], [-0.0, 7.065, 6.952], [1.988, 8.486, 6.957], [1.992, 9.895, 4.962], [3.99, 0.004, 0.99], [3.995, 1.415, 2.979], [6.024, 2.794, 2.975], [5.997, 4.234, 0.996], [3.99, 0.004, 4.97], [3.968, 1.437, 6.953], [5.997, 2.817, 6.956], [6.002, 4.227, 4.962], [3.991, 5.636, 0.993], [3.991, 7.064, 2.975], [5.997, 8.479, 2.976], [6.023, 9.924, 0.994], [3.991, 5.635, 4.966], [3.995, 7.071, 6.957], [6.002, 8.486, 6.957], [5.997, 9.902, 4.967]]}}, "second_layer": {"material": "Al0.625Ga0.375As", "cell": "one special quasirandom structure of 32 atoms", "unstrained_a_by_Vegards_law_A": 5.66, "mean_strain_in_plane_percent": -0.18, "strain_along_growth_axis_percent": 0.13, "mean_tensile_stress_in_plane_GPa": -0.3, "mean_bond_lengths_A": {"Al–As": 2.449, "Ga–As": 2.45}, "band_gap_eV": {"HSE06": 2.048, "HSE06 with spin–orbit coupling": 1.95}, "HSE06_valleys_above_conduction_edge_eV": {"X": [0.01, 0.01, 0.0], "Δ": [0.1, 0.1, 0.08], "Γ": [0.23], "L": [0.37, 0.38, 0.34, 0.34]}, "splitting_of_top_two_valence_bands_from_its_parents_under_this_strain_eV": 0.015, "small_cells_own_highest_level_above_the_valence_edge_eV": -0.0, "structure_before_relaxing": {"cell_A": [[7.99, 0.0, 0.0], [0.0, 11.3, 0.0], [0.0, 0.0, 8.013]], "symbols": ["Al", "As", "Al", "As", "Al", "As", "Al", "As", "Al", "As", "Al", "As", "Ga", "As", "Ga", "As", "Al", "As", "Al", "As", "Ga", "As", "Al", "As", "Ga", "As", "Al", "As", "Ga", "As", "Ga", "As"], "positions_A": [[0.0, 0.0, 1.002], [0.0, 1.412, 3.005], [1.998, 2.825, 3.005], [1.998, 4.238, 1.002], [0.0, 0.0, 5.008], [0.0, 1.412, 7.011], [1.998, 2.825, 7.011], [1.998, 4.238, 5.008], [0.0, 5.65, 1.002], [0.0, 7.062, 3.005], [1.998, 8.475, 3.005], [1.998, 9.888, 1.002], [0.0, 5.65, 5.008], [0.0, 7.062, 7.011], [1.998, 8.475, 7.011], [1.998, 9.888, 5.008], [3.995, 0.0, 1.002], [3.995, 1.412, 3.005], [5.993, 2.825, 3.005], [5.993, 4.238, 1.002], [3.995, 0.0, 5.008], [3.995, 1.412, 7.011], [5.993, 2.825, 7.011], [5.993, 4.238, 5.008], [3.995, 5.65, 1.002], [3.995, 7.062, 3.005], [5.993, 8.475, 3.005], [5.993, 9.888, 1.002], [3.995, 5.65, 5.008], [3.995, 7.062, 7.011], [5.993, 8.475, 7.011], [5.993, 9.888, 5.008]]}, "structure_after_relaxing": {"cell_A": [[7.99, 0.0, 0.0], [0.0, 11.3, 0.0], [0.0, 0.0, 8.015]], "symbols": ["Al", "As", "Al", "As", "Al", "As", "Al", "As", "Al", "As", "Al", "As", "Ga", "As", "Ga", "As", "Al", "As", "Al", "As", "Ga", "As", "Al", "As", "Ga", "As", "Al", "As", "Ga", "As", "Ga", "As"], "positions_A": [[0.0, -0.001, 0.999], [0.0, 1.412, 3.006], [1.999, 2.828, 3.006], [1.997, 4.236, 1.001], [0.0, 0.003, 5.013], [0.0, 1.415, 7.014], [1.999, 2.828, 7.013], [1.998, 4.236, 5.01], [-0.0, 5.652, 1.005], [0.0, 7.064, 3.006], [1.998, 8.471, 3.006], [1.997, 9.885, 1.004], [-0.0, 5.654, 5.01], [-0.0, 7.061, 7.014], [1.998, 8.475, 7.011], [1.996, 9.886, 5.007], [3.995, -0.003, 0.999], [3.995, 1.411, 3.004], [5.992, 2.828, 3.006], [5.994, 4.236, 1.001], [3.995, -0.002, 5.012], [3.995, 1.414, 7.014], [5.992, 2.828, 7.013], [5.993, 4.236, 5.01], [3.995, 5.652, 1.003], [3.995, 7.063, 3.006], [5.992, 8.471, 3.006], [5.993, 9.885, 1.004], [3.995, 5.652, 5.008], [3.995, 7.061, 7.013], [5.992, 8.475, 7.011], [5.994, 9.886, 5.007]]}}, "superlattice_before_relaxing": {"cell_A": [[7.99, 0.0, 0.0], [0.0, 11.3, 0.0], [0.0, 0.0, 31.921]], "symbols": ["Si", "Si", "Ge", "Ge", "Ge", "Ge", "Si", "Ge", "Ge", "Ge", "Ge", "Ge", "Ge", "Ge", "Ge", "Ge", "Ge", "Ge", "Ge", "Ge", "Ge", "Ge", "Ge", "Ge", "Ge", "Ge", "Ge", "Ge", "Ge", "Ge", "Ge", "Ge", "Si", "Si", "Ge", "Ge", "Ge", "Ge", "Si", "Ge", "Ge", "Ge", "Ge", "Ge", "Ge", "Ge", "Ge", "Ge", "Ge", "Ge", "Ge", "Ge", "Ge", "Ge", "Ge", "Ge", "Ge", "Ge", "Ge", "Ge", "Ge", "Ge", "Ge", "Ge", "Al", "As", "Al", "As", "Al", "As", "Al", "As", "Al", "As", "Al", "As", "Ga", "As", "Ga", "As", "Al", "As", "Al", "As", "Ga", "As", "Al", "As", "Ga", "As", "Al", "As", "Ga", "As", "Ga", "As", "Al", "As", "Al", "As", "Al", "As", "Al", "As", "Al", "As", "Al", "As", "Ga", "As", "Ga", "As", "Al", "As", "Al", "As", "Ga", "As", "Al", "As", "Ga", "As", "Al", "As", "Ga", "As", "Ga", "As"], "positions_A": [[0.004, 0.025, 1.015], [0.001, 1.393, 2.954], [1.967, 2.795, 2.975], [1.994, 4.211, 0.97], [0.004, 0.026, 4.944], [0.027, 1.415, 6.98], [1.993, 2.818, 6.956], [1.989, 4.205, 4.988], [0.005, 5.642, 0.989], [0.005, 7.058, 2.98], [1.993, 8.479, 2.976], [1.966, 9.918, 0.998], [0.005, 5.641, 4.97], [7.99, 7.065, 6.952], [1.988, 8.486, 6.957], [1.992, 9.895, 4.962], [3.99, 0.004, 0.99], [3.995, 1.415, 2.979], [6.024, 2.794, 2.975], [5.997, 4.234, 0.996], [3.99, 0.004, 4.97], [3.968, 1.437, 6.953], [5.997, 2.817, 6.956], [6.002, 4.227, 4.962], [3.991, 5.636, 0.993], [3.991, 7.064, 2.975], [5.997, 8.479, 2.976], [6.023, 9.924, 0.994], [3.991, 5.635, 4.966], [3.995, 7.071, 6.957], [6.002, 8.486, 6.957], [5.997, 9.902, 4.967], [0.004, 0.025, 8.961], [0.001, 1.393, 10.9], [1.967, 2.795, 10.92], [1.994, 4.211, 8.916], [0.004, 0.026, 12.889], [0.027, 1.415, 14.925], [1.993, 2.818, 14.902], [1.989, 4.205, 12.934], [0.005, 5.642, 8.934], [0.005, 7.058, 10.925], [1.993, 8.479, 10.921], [1.966, 9.918, 8.944], [0.005, 5.641, 12.916], [7.99, 7.065, 14.898], [1.988, 8.486, 14.903], [1.992, 9.895, 12.908], [3.99, 0.004, 8.935], [3.995, 1.415, 10.925], [6.024, 2.794, 10.92], [5.997, 4.234, 8.942], [3.99, 0.004, 12.915], [3.968, 1.437, 14.899], [5.997, 2.817, 14.902], [6.002, 4.227, 12.907], [3.991, 5.636, 8.939], [3.991, 7.064, 10.921], [5.997, 8.479, 10.921], [6.023, 9.924, 8.939], [3.991, 5.635, 12.911], [3.995, 7.071, 14.902], [6.002, 8.486, 14.903], [5.997, 9.902, 12.912], [0.0, 11.299, 16.89], [0.0, 1.412, 18.897], [1.999, 2.828, 18.898], [1.997, 4.236, 16.892], [0.0, 0.003, 20.904], [0.0, 1.415, 22.905], [1.999, 2.828, 22.904], [1.998, 4.236, 20.902], [7.99, 5.652, 16.896], [0.0, 7.064, 18.897], [1.998, 8.471, 18.897], [1.997, 9.885, 16.895], [7.99, 5.654, 20.901], [7.99, 7.061, 22.906], [1.998, 8.475, 22.902], [1.996, 9.886, 20.898], [3.995, 11.297, 16.89], [3.995, 1.411, 18.895], [5.992, 2.828, 18.898], [5.994, 4.236, 16.892], [3.995, 11.298, 20.903], [3.995, 1.414, 22.905], [5.992, 2.828, 22.904], [5.993, 4.236, 20.902], [3.995, 5.652, 16.894], [3.995, 7.063, 18.897], [5.992, 8.471, 18.897], [5.993, 9.885, 16.895], [3.995, 5.652, 20.9], [3.995, 7.061, 22.904], [5.992, 8.475, 22.902], [5.994, 9.886, 20.898], [0.0, 11.299, 24.905], [0.0, 1.412, 26.912], [1.999, 2.828, 26.913], [1.997, 4.236, 24.907], [0.0, 0.003, 28.92], [0.0, 1.415, 30.921], [1.999, 2.828, 30.919], [1.998, 4.236, 28.917], [7.99, 5.652, 24.911], [0.0, 7.064, 26.912], [1.998, 8.471, 26.912], [1.997, 9.885, 24.91], [7.99, 5.654, 28.916], [7.99, 7.061, 30.921], [1.998, 8.475, 30.917], [1.996, 9.886, 28.913], [3.995, 11.297, 24.905], [3.995, 1.411, 26.911], [5.992, 2.828, 26.913], [5.994, 4.236, 24.907], [3.995, 11.298, 28.919], [3.995, 1.414, 30.92], [5.992, 2.828, 30.919], [5.993, 4.236, 28.917], [3.995, 5.652, 24.909], [3.995, 7.063, 26.912], [5.992, 8.471, 26.912], [5.993, 9.885, 24.91], [3.995, 5.652, 28.915], [3.995, 7.061, 30.919], [5.992, 8.475, 30.918], [5.994, 9.886, 28.913]]}, "superlattice_after_relaxing": {"cell_A": [[7.99, 0.0, 0.0], [0.0, 11.3, 0.0], [0.0, 0.0, 31.921]], "symbols": ["Si", "Si", "Ge", "Ge", "Ge", "Ge", "Si", "Ge", "Ge", "Ge", "Ge", "Ge", "Ge", "Ge", "Ge", "Ge", "Ge", "Ge", "Ge", "Ge", "Ge", "Ge", "Ge", "Ge", "Ge", "Ge", "Ge", "Ge", "Ge", "Ge", "Ge", "Ge", "Si", "Si", "Ge", "Ge", "Ge", "Ge", "Si", "Ge", "Ge", "Ge", "Ge", "Ge", "Ge", "Ge", "Ge", "Ge", "Ge", "Ge", "Ge", "Ge", "Ge", "Ge", "Ge", "Ge", "Ge", "Ge", "Ge", "Ge", "Ge", "Ge", "Ge", "Ge", "Al", "As", "Al", "As", "Al", "As", "Al", "As", "Al", "As", "Al", "As", "Ga", "As", "Ga", "As", "Al", "As", "Al", "As", "Ga", "As", "Al", "As", "Ga", "As", "Al", "As", "Ga", "As", "Ga", "As", "Al", "As", "Al", "As", "Al", "As", "Al", "As", "Al", "As", "Al", "As", "Ga", "As", "Ga", "As", "Al", "As", "Al", "As", "Ga", "As", "Al", "As", "Ga", "As", "Al", "As", "Ga", "As", "Ga", "As"], "positions_A": [[-0.001, 0.054, 1.044], [0.001, 1.481, 2.941], [1.964, 2.887, 2.982], [1.994, 4.261, 0.959], [0.005, 0.109, 4.93], [0.029, 1.494, 6.969], [1.992, 2.897, 6.966], [1.989, 4.278, 5.001], [-0.001, 5.673, 1.019], [0.002, 7.152, 2.968], [1.993, 8.57, 2.978], [1.956, 9.949, 0.963], [0.005, 5.717, 4.955], [7.99, 7.142, 6.941], [1.989, 8.565, 6.961], [1.992, 9.978, 4.967], [3.995, 0.015, 1.017], [3.995, 1.508, 2.959], [6.027, 2.887, 2.97], [5.996, 4.26, 0.949], [3.99, 0.088, 4.954], [3.966, 1.518, 6.944], [5.998, 2.895, 6.962], [6.002, 4.302, 4.965], [3.996, 5.667, 1.033], [3.993, 7.159, 2.968], [5.997, 8.57, 2.988], [6.034, 9.946, 0.968], [3.99, 5.711, 4.953], [3.995, 7.149, 6.945], [6.001, 8.566, 6.963], [5.998, 9.987, 4.975], [0.004, 0.106, 8.947], [0.002, 1.469, 10.879], [1.965, 2.872, 10.931], [1.994, 4.287, 8.925], [0.005, 0.122, 12.868], [0.038, 1.464, 14.92], [1.998, 2.858, 14.872], [1.989, 4.292, 12.943], [0.005, 5.72, 8.927], [0.005, 7.137, 10.918], [1.994, 8.56, 10.931], [1.965, 9.998, 8.949], [0.007, 5.735, 12.914], [7.99, 7.084, 14.946], [1.991, 8.497, 14.858], [1.994, 9.99, 12.916], [3.99, 0.083, 8.927], [3.995, 1.493, 10.917], [6.026, 2.871, 10.929], [5.997, 4.311, 8.949], [3.991, 0.101, 12.918], [3.958, 1.467, 14.945], [5.993, 2.841, 14.863], [6.004, 4.319, 12.914], [3.991, 5.714, 8.93], [3.991, 7.145, 10.91], [5.998, 8.56, 10.931], [6.025, 10.005, 8.946], [3.99, 5.716, 12.894], [3.996, 7.09, 14.917], [6.0, 8.499, 14.857], [5.997, 9.998, 12.92], [0.006, 11.268, 16.883], [-0.001, 1.332, 18.921], [2.0, 2.738, 18.893], [2.003, 4.163, 16.879], [-0.001, -0.072, 20.923], [-0.0, 1.34, 22.92], [1.998, 2.753, 22.894], [1.997, 4.16, 20.89], [7.992, 5.6, 16.901], [0.001, 6.978, 18.923], [2.0, 8.381, 18.912], [1.998, 9.831, 16.928], [7.99, 5.579, 20.923], [7.991, 6.989, 22.92], [1.997, 8.404, 22.905], [1.994, 9.812, 20.901], [3.989, 11.267, 16.898], [3.996, 1.33, 18.929], [5.989, 2.741, 18.907], [5.987, 4.186, 16.922], [3.995, 11.22, 20.926], [3.995, 1.341, 22.918], [5.991, 2.752, 22.901], [5.992, 4.161, 20.902], [3.995, 5.626, 16.863], [3.994, 6.975, 18.915], [5.99, 8.383, 18.903], [5.993, 9.844, 16.92], [3.995, 5.579, 20.917], [3.994, 6.99, 22.916], [5.993, 8.403, 22.903], [5.995, 9.809, 20.897], [-0.0, 11.227, 24.92], [-0.0, 1.338, 26.931], [1.999, 2.751, 26.896], [1.996, 4.16, 24.894], [-0.0, -0.094, 28.926], [-0.001, 1.336, 30.938], [1.995, 2.782, 30.92], [1.997, 4.154, 28.894], [7.99, 5.575, 24.915], [-0.0, 6.987, 26.912], [1.998, 8.392, 26.899], [1.997, 9.813, 24.907], [7.99, 5.57, 28.913], [7.99, 7.023, 30.889], [1.991, 8.465, 30.949], [1.995, 9.8, 28.891], [3.995, 11.222, 24.909], [3.995, 1.338, 26.908], [5.991, 2.751, 26.896], [5.994, 4.161, 24.898], [3.995, 11.205, 28.903], [3.995, 1.362, 30.88], [5.995, 2.782, 30.914], [5.993, 4.155, 28.891], [3.995, 5.576, 24.914], [3.995, 6.986, 26.917], [5.992, 8.393, 26.899], [5.993, 9.813, 24.906], [3.995, 5.576, 28.924], [3.995, 7.034, 30.91], [5.999, 8.465, 30.952], [5.994, 9.799, 28.891]]}, "run_times": ["r²SCAN+rVV10 relaxation of a strained layer in VASP, 2 runs (32 atoms): 531 to 2,085 s each on 16 vCPUs (AMD EPYC).", "r²SCAN and HSE06 levels of a strained layer in VASP, 2 runs (32 atoms): 722 to 5,006 s each on 16 vCPUs (AMD EPYC, Intel Xeon).", "r²SCAN levels of a strained layer, without and with spin–orbit coupling, in VASP, 2 runs (32 atoms): 368 to 1,039 s each on 16 vCPUs (AMD EPYC, Intel Xeon).", "r²SCAN relaxation of the superlattice in VASP (128 atoms): 961 s on 60 vCPUs (Intel Xeon)."]}